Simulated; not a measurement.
{"formula": "YbIn3", "space_group": "Pm-3m", "property": "sound speeds, the Debye temperature, and rough estimates of the thermal conductivity", "method": {"name": "Christoffel's equation for sound, starting from the crystal as relaxed in SCAN", "program": "VASP 6.6.1", "run_in": "SCAN", "by_quantity": ["Debye temperature, longitudinal speed of sound, transverse speed of sound: SCAN, from the elastic constants"], "in_general": "The elastic constants, from strained cells in the ground state's own method, give the speeds and the Debye temperature. Cahill's model gives the conductivity of a glass, and Slack's formula a rough one for the crystal, with no scattering calculated and the anharmonicity guessed from Poisson's ratio. In our test on 51 measured crystals, with r²SCAN's elastic constants, Slack's was typically off by a factor of 2.6, either way. The ground state's own program gives the stresses. Our own scripts fit the elastic constants to them, and apply the published formulas."}, "values": {"longitudinal_sound_speed_of_a_polycrystal_in_km/s": 3.38, "shear_sound_speed_of_a_polycrystal_in_km/s": 1.95, "Debye_mean_of_the_sound_speeds_in_km/s": 2.17, "highest_sound_speed_in_any_direction_in_km/s": 3.46, "lowest_sound_speed_in_any_direction_in_km/s": 1.82, "acoustic_impedance_of_a_polycrystal_in_MRayl": 30.4, "Debye_temperature_from_the_elastic_constants_in_K": 224, "least_lattice_thermal_conductivity_at_300_K_by_Cahill's_model_in_W/(m_K)": 0.47, "lattice_thermal_conductivity_at_300_K_by_Slack's_formula_in_W/(m_K)": null}, "structure": {"cell": {"a": 4.572}, "sites": [["Yb", "1a", 0, 0, 0], ["In", "3c", 0, 0.5, 0.5]], "relaxed_in": "SCAN", "starting_structure": "a measured one from the Crystallography Open Database"}, "notes_on_the_results": {"notes": ["Sound, from the elastic constants by VASP's SCAN: in a polycrystal 3.38 km/s lengthwise and 1.95 in shear, from a bulk modulus of 57.0 GPa, a shear modulus of 34.4 GPa and a density of 8.99 g/cm³. Its acoustic impedance is 30.4 MRayl.", "The three waves' speeds in km/s are 3.28, 2.05 and 2.05 along a. Over all directions they range from 1.82 to 3.46.", "Debye temperature: 224 K, from a mean speed of 2.17 km/s, which is over the single crystal's directions and weights the slowest waves most.", "Cahill's model gives 0.47 W/(m K) at 300 K for the conductivity that its lattice would have as a glass, which is roughly the least that it could have.", "In SCAN it is a metal, whose electrons carry and scatter heat, so Slack's estimate is left out."]}, "run_times": {"this_calculation": ["The learned potential PET-OMat, finite-difference Hessian to precondition DFT's relaxation, 2 runs (4 atoms): 1 s each on 4 vCPUs (Intel Xeon).", "VASP, SCAN relaxation in a fixed cell for the elastic constants, 2 runs (4 atoms, 16×16×16 k-mesh, 1 step): 14 to 37 min each on 32 vCPUs.", "Together these used 27 vCPU-hours."]}}